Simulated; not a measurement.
{"conductor": "Ir (fcc)", "boundary": "Σ39 (752)[-111] symmetric tilt boundary", "disorientation_deg": 32.2, "series": ["The resistance of grain boundaries in Ir (fcc): symmetric tilt about [-111]", "The resistance of the Σ39 (752)[-111] symmetric tilt boundary in cubic conductors"], "method": "Landauer transmission at zero bias between two semi-infinite perfect crystals, from plane-wave PAW DFT in our DFT code, in r²SCAN, PBEsol, LAK (the meta-GGA of Lebeda, Aschebrock and Kümmel) and PBEsol+SOC (with spin–orbit coupling), all on one structure. The junction's potential comes from a slab of 222 atoms, with about 15 Å or more of each crystal, k-points that span 38 Å or more, a Gaussian smearing of 0.1 eV and no search for lower electronic states. In r²SCAN, PBEsol and LAK the program then solved that slab again with Fermi–Dirac occupations at 300 K, on k-points that it chose for an error of 1% in the resistance (96 inequivalent ones in r²SCAN, where the table of runs counts the first run's). Each crystal's potential comes from a bulk run of its own. The plane waves fade out smoothly around 570 eV in r²SCAN, 330 eV in PBEsol, 570 eV in LAK and 330 eV in PBEsol+SOC. The conductance per area, G, is averaged over the electrons' energies at 300 K, with the atoms at rest, and is summed over 344 inequivalent k-points in r²SCAN, which the program refined. With G₁ and G₂ the perfect crystals' ballistic conductances, the specific resistance is 1/G − (1/G₁ + 1/G₂)/2, a formula that takes the arriving electrons' directions to be randomised. 1 fΩ m² is 10⁻¹⁵ Ω m². In PBEsol+SOC we left out the program's second self-consistent run, at 300 K and on refined k-points.", "structure_found_by": "The clean boundary is flat, ordered and at 0 K. 583 trials on interatomic potentials, ranked by the learned potential PET-MAD, proposed its forms. r²SCAN relaxed the best in a periodic bicrystal, whose boundaries are about 12 Å apart, and this is the lowest that ended soundly, or the simplest that ties with it. It was then set between two perfect crystals at r²SCAN's lattice, which were held at the offset of that bicrystal's grains, and r²SCAN relaxed the 19 Å between them again, in a slab with about 7 Å or more of each.", "tests": "On 15 ordered grain boundaries in 11 conductors, 25 Å of each crystal in the slab changed the resistance by at most 0.5%. Relaxing a region about 10 Å thicker around each of those boundaries changed its resistance by at most 2%. As a second code, SIESTA with TBtrans repeated 200 of our smaller ordered boundaries in PBEsol, on the same structures and by the same formula. Of those, 95 had a guest, and 183 were drawn at random. It gave no result on 2 more. Our DFT code's whole resistance differed from SIESTA's by a median 1.3%, and by at most 20%.", "lab_check": "This method missed its lab check. As a share of what measured polycrystals show for each boundary crossed, which is itself uncertain by up to twofold, the median resistance of clean coincidence boundaries was about 90% in Al, 20% in Cu and 20% in Ni. Against less certain measurements it was about 50% in Au and 80% in Mo. Aluminium's coherent twin resisted 9 times as much as in its one measurement, in each of two programs. Earlier studies by this method missed too, as real boundaries in bulk metals resisted more than the calculated ones.", "doubts": ["Some of these results are doubtful; see the notes after them."], "results": {"r²SCAN": {"specific_resistance_fOhm_m2": 0.632, "conductance_per_fOhm_m2": 0.885, "perfect_crystal's_ballistic_conductance_per_fOhm_m2": 2.01, "percent_of_channels_reflected": 56.0, "program's_estimate_of_the_k_sum's_error_in_the_conductance_percent": 0.8}, "PBEsol": {"specific_resistance_fOhm_m2": 0.613, "conductance_per_fOhm_m2": 0.9031, "perfect_crystal's_ballistic_conductance_per_fOhm_m2": 2.03, "percent_of_channels_reflected": 55.4, "program's_estimate_of_the_k_sum's_error_in_the_conductance_percent": 0.8}, "LAK": {"specific_resistance_fOhm_m2": 0.671, "conductance_per_fOhm_m2": 0.8503, "perfect_crystal's_ballistic_conductance_per_fOhm_m2": 1.98, "percent_of_channels_reflected": 57.0, "program's_estimate_of_the_k_sum's_error_in_the_conductance_percent": 0.7}, "PBEsol+SOC": {"specific_resistance_fOhm_m2": 0.663, "conductance_per_fOhm_m2": 0.8443, "perfect_crystal's_ballistic_conductance_per_fOhm_m2": 1.92, "percent_of_channels_reflected": 56.0, "program's_estimate_of_the_k_sum's_error_in_the_conductance_percent": 0.9}}, "range_across_methods_as_percent_of_their_mean": 8.9, "resistivity_that_one_such_boundary_across_a_line_every_10_nm_would_add_uOhm_cm": {"r²SCAN": 6.32, "PBEsol": 6.13, "LAK": 6.71, "PBEsol+SOC": 6.63}, "copper_calculated_likewise": {"boundary": "Σ39 (752)[-111] symmetric tilt boundary", "specific_resistance_fOhm_m2": {"r²SCAN": 0.147, "PBEsol": 0.145, "LAK": 0.151}, "this_boundary's_over_that": {"r²SCAN": 4.3, "PBEsol": 4.2, "LAK": 4.4}}, "the_boundary": {"about": "In r²SCAN, for the clean boundary in the periodic bicrystal. A bond joins atoms within 3.28 Å. An atom is disturbed if its neighbours lie, as a root mean square, over a tenth of the shortest bond from their places in either grain.", "lattice_constants_A": [3.845, 3.845, 3.845], "energy_J_m2": 1.824, "excess_volume_A3_per_A2": 0.34, "repeat's_area_A2": 65.3, "the_boundary's_plane_is": "no mirror or glide plane", "disturbed_atoms_per_nm2": 36.8, "net_bonds_missing_per_nm2": 29.1, "shortest_distances_A": {"bicrystal": {"Ir–Ir": 2.44}, "bulk": {"Ir–Ir": 2.72}}}, "its_electrons": {"method": "r²SCAN", "percent_reflected_at_0.15_eV_below_the_Fermi_level_at_it_and_0.15_eV_above": [56, 56, 56], "least_and_most_Bader_charge_e": {"between_the_crystals": {"Ir": [-0.04, 0.02]}, "in_the_lower_crystal": {"Ir": 0.0}}}, "structure": {"repeat_in_the_plane_A": [[6.6597, 0.0, 0.0], [0.0, 9.8028, 0.0]], "lower_crystal": {"fills_the_heights_below_A": 3.01, "vectors_A": [[6.6597, 0.0, 0.0], [0.0, 9.8028, 0.0], [2.2199, -4.1473, 0.2177]], "atoms_A": [["Ir", 5.052, 0.052, 6.166]]}, "atoms_between_A": [["Ir", 0.613, 9.11, 3.11], ["Ir", 2.829, 4.959, 3.337], ["Ir", 5.047, 0.813, 3.549], ["Ir", 0.603, 6.462, 3.772], ["Ir", 2.824, 2.317, 3.992], ["Ir", 5.047, 7.978, 4.197], ["Ir", 0.608, 3.826, 4.439], ["Ir", 2.825, 9.48, 4.648], ["Ir", 5.042, 5.333, 4.87], ["Ir", 0.606, 1.187, 5.086], ["Ir", 2.829, 6.845, 5.294], ["Ir", 5.044, 2.694, 5.514], ["Ir", 0.606, 8.354, 5.712], ["Ir", 2.822, 4.198, 5.952], ["Ir", 5.052, 0.054, 6.16], ["Ir", 0.61, 5.723, 6.391], ["Ir", 2.83, 1.57, 6.604], ["Ir", 5.046, 7.239, 6.794], ["Ir", 0.603, 3.073, 7.046], ["Ir", 2.823, 8.728, 7.244], ["Ir", 5.043, 4.573, 7.463], ["Ir", 0.615, 0.431, 7.701], ["Ir", 2.825, 6.091, 7.91], ["Ir", 5.046, 1.92, 8.122], ["Ir", 0.606, 7.612, 8.328], ["Ir", 2.821, 3.443, 8.572], ["Ir", 5.056, 9.121, 8.79], ["Ir", 0.623, 4.966, 9.04], ["Ir", 2.832, 0.807, 9.243], ["Ir", 5.071, 6.479, 9.371], ["Ir", 0.624, 2.303, 9.624], ["Ir", 2.815, 7.998, 9.846], ["Ir", 5.039, 3.789, 10.057], ["Ir", 0.626, 9.518, 10.356], ["Ir", 2.895, 5.332, 10.477], ["Ir", 5.063, 1.231, 10.813], ["Ir", 0.617, 6.968, 10.908], ["Ir", 2.799, 2.642, 11.186], ["Ir", 4.926, 8.207, 11.376], ["Ir", 0.42, 3.761, 11.7], ["Ir", 2.849, 0.079, 11.772], ["Ir", 5.167, 5.709, 11.817], ["Ir", 1.667, 5.652, 12.78], ["Ir", 6.108, -0.013, 12.897], ["Ir", 3.76, 3.994, 13.083], ["Ir", 1.568, 8.185, 13.247], ["Ir", 5.968, 2.492, 13.457], ["Ir", 3.845, 6.797, 13.708], ["Ir", 1.646, 1.064, 13.917], ["Ir", 6.085, 5.211, 14.188], ["Ir", 3.847, 9.393, 14.289], ["Ir", 1.591, 3.685, 14.548], ["Ir", 6.049, 7.883, 14.783], ["Ir", 3.82, 2.212, 14.995], ["Ir", 1.617, 6.384, 15.253], ["Ir", 6.045, 0.701, 15.412], ["Ir", 3.818, 4.845, 15.656], ["Ir", 1.615, 9.011, 15.875], ["Ir", 6.037, 3.327, 16.085], ["Ir", 3.831, 7.503, 16.3], ["Ir", 1.596, 1.822, 16.524], ["Ir", 6.039, 5.983, 16.746], ["Ir", 3.833, 0.325, 16.945], ["Ir", 1.598, 4.472, 17.179], ["Ir", 6.043, 8.617, 17.401], ["Ir", 3.815, 2.963, 17.603], ["Ir", 1.607, 7.131, 17.84], ["Ir", 6.044, 1.46, 18.049], ["Ir", 3.824, 5.617, 18.263], ["Ir", 1.607, 9.752, 18.49], ["Ir", 6.041, 4.091, 18.702], ["Ir", 3.823, 8.246, 18.926], ["Ir", 1.599, 2.59, 19.136], ["Ir", 6.046, 6.736, 19.354], ["Ir", 3.821, 1.08, 19.56], ["Ir", 1.599, 5.226, 19.78], ["Ir", 6.04, 9.371, 19.999], ["Ir", 3.823, 3.72, 20.207], ["Ir", 1.605, 7.873, 20.447], ["Ir", 6.04, 2.211, 20.658], ["Ir", 3.82, 6.36, 20.881], ["Ir", 1.605, 0.708, 21.098], ["Ir", 6.044, 4.854, 21.311], ["Ir", 3.83, 9.003, 21.537]], "upper_crystal": {"fills_the_heights_above_A": 21.638, "vectors_A": [[-6.6597, 0.0, 0.0], [0.0, -9.8028, 0.0], [-2.2199, 4.1473, 0.2177]], "atoms_A": [["Ir", 1.608, 9.75, 18.481]]}}, "notes_on_the_results": {"doubts": ["In the transmission's longer slab r²SCAN leaves a force of 0.13 eV/Å on a relaxed atom."]}, "run_times": ["r²SCAN relaxation between two leads, in our DFT code (148 atoms): 37 s on one H200.", "r²SCAN transmission in our DFT code (222 atoms): 4,709 s on one H200.", "PBEsol transmission in our DFT code (222 atoms): 713 s on one H200.", "LAK transmission in our DFT code (222 atoms): 5,274 s on one H200.", "PBEsol+SOC transmission in our DFT code, 2 runs (222 atoms): 1,437 to 1,609 s each on one H200."]}